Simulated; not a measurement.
{"formula": "SrWO4", "space_group": "I4_1/a", "property": "relaxed structure and ground state", "method": {"name": "revPBE+D3", "program": "dft", "in_general": "The crystal is relaxed with density functional theory in a plane-wave PAW code, using revPBE+D3, with spin. That is revPBE, a GGA functional, with the D3(BJ) correction for dispersion forces. DFT starts from a learned potential's guess (PET-MAD or PET-OMat) where that lies near the starting structure, and from the starting structure too where the guess goes far. A few collinear magnetic orders are tried wherever a moment survives, and the relaxation keeps the starting symmetry unless such an order lowers it. All this is at 0 K, for perfectly ordered crystals, without zero-point energy, spin–orbit coupling or a Hubbard U."}, "structure": {"origin_choice": 2, "cell": {"a": 5.455, "c": 12.045}, "sites": [["Sr", "4a", 0, 0.25, 0.125], ["W", "4b", 0, 0.25, 0.625], ["O", "16f", 0.1393, 0.013, 0.7073]], "relaxed_in": "revPBE+D3", "starting_structure": "a calculated one from the Materials Project", "before_relaxation": {"space_group": "I4_1/a", "origin_choice": 2, "cell": {"a": 5.44, "c": 11.94}, "sites": [["Sr", "4a", 0, 0.25, 0.125], ["W", "4b", 0, 0.25, 0.625], ["O", "16f", 0.1422, 0.0144, 0.708]]}}, "values": {"volume_Å3_per_atom": 14.93, "density_g_per_cm3": 6.22, "formation_energy_eV_per_atom": -2.619, "band_gap_eV": 4.47, "least_direct_gap_eV": 4.47, "magnetic_order": "none"}, "notes_on_the_results": {"notes": ["Relaxed SrWO₄: space group I4_1/a, 12 atoms in the primitive cell, 14.93 Å³ per atom, 6.22 g/cm³", "Neighbours: Sr has 8 O (4 at 2.59 and 4 at 2.63 Å) [SrO₈ triangular dodecahedron]. W has 4 O at 1.80 Å [WO₄ tetrahedron]. O has 1 W at 1.80 Å and 2 Sr at 2.59 and 2.63 Å. The shortest Sr–W distance is 3.86 Å.", "Formation energy: −2.619 eV per atom, from fcc Sr (space group Fm-3m), bcc W (space group Im-3m) and O₂ molecules.", "Magnetism: no moments survive from a start with parallel spins.", "Band gap (revPBE+D3): 4.47 eV, direct, at Γ."]}, "run_times": {"this_calculation": ["revPBE+D3 single point, 2 runs (12 atoms): 5 s (200 k-points) and 14 s (75 k-points, spin-polarised) on 4 vCPUs.", "revPBE+D3 relaxation (12 atoms, 75 k-points, 6 steps): 15 s on 4 vCPUs (Intel Xeon).", "revPBE+D3 single point with band energies, 2 runs (12 atoms, 75 k-points): 4 s (bands at 3 k-points) and 5 s (bands at 49 k-points) on 4 vCPUs (AMD EPYC).", "s-dftd3, D3 dispersion energies at several volumes (12 atoms): 1 s on 4 vCPUs (AMD EPYC).", "Together these used 2.9 vCPU-minutes."]}}